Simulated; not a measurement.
{"formula": "BaGdAgFeO5", "space_group": "P4mm", "property": "band gap", "method": {"name": "HSE06, without phonons or spin–orbit coupling", "program": "dft", "known_error": "In our tests on 44 magnetic insulators of 3d metals, HSE06 missed the measured gap, mostly an edge of absorption, by 0.7 eV on average, and was usually too wide."}, "notes": ["Whether the gap is direct is judged in the zone of the magnetic cell, which is twice as large as the crystal's primitive cell and folds its bands.", "HSE06 can hold up moments and open a false gap in a compound that is really a metal, as many with one d electron or a mixed valence are.", "HSE06 with spin–orbit coupling isn't set up here for magnets.", "The remaining notes are on the crystal's structure and ground state.", "r²SCAN+U can choose the wrong magnetic order, or give one to a crystal that really has none."], "caution": "Some of these results are doubtful; see the notes after them.", "values": {"band_gap_eV": 0.21, "gap_type": "indirect", "least_direct_gap_eV": 1.45, "band_gap_with_spin_orbit_eV": null, "sizes_of_the_largest_moments_within_atomic_spheres_μB": {"Gd": 6.91, "Fe": 3.73, "Ag": 0.33, "O": 0.26}}, "structure": {"cell": {"a": 4.026, "c": 7.778}, "sites": [["Ag", "1a", 0, 0, 0], ["Ba", "1b", 0.5, 0.5, 0.2733], ["Gd", "1b", 0.5, 0.5, 0.7918], ["Fe", "1a", 0, 0, 0.5592], ["O", "1a", 0, 0, 0.3243], ["O", "2c", 0.5, 0, 0.6162], ["O", "2c", 0.5, 0, 0.9831]], "relaxed_in": "r²SCAN+U (U = 2.5 eV on Fe)", "starting_structure": "a calculated one from the Open Quantum Materials Database"}, "ground_state": {"method": "r²SCAN+U", "program": "dft", "energy_above_hull_meV_per_atom": 80, "band_gap_eV": 0.0, "magnetic_order": "antiferromagnetic", "kind_of_order_is_decided_in_this_method": false}, "notes_on_the_results": {"notes": ["HSE06's run for the gap ends with other moments than the ground state's: the moment on one Ag goes from 0.01 to 0.33 μB.", "The remaining notes are on the crystal's structure and ground state.", "The magnetic order is undecided, since the lowest states are too close to rank with confidence.", "The crystal comes out as a metal with its U, which suits insulators: a U favours moments, and an order of charges or orbitals that would open a gap can be missed."]}, "run_times": {"this_property": ["HSE06 single point with band energies, 4 runs (18 atoms, 64 k-points, spin-polarised): from 2.2 min to 4.0 min (both of those: bands at 17 k-points) on 16 vCPUs (Intel Xeon), summing to 14 min.", "PBEsol+U single point (18 atoms, 9 k-points, spin-polarised): 11 s on 4 vCPUs (Intel Xeon).", "HSE06 single point (18 atoms, 64 k-points, spin-polarised): 4.3 min on 16 vCPUs (Intel Xeon).", "Together these used 4.8 vCPU-hours."]}}